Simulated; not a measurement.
{"formula": "C8H10Br3Cu2NO2", "space_group": "P-1", "property": "relaxed structure and formation energy", "method": {"name": "r²SCAN+rVV10", "program": "dft", "known_error": "On molecular and organic crystals with hydrogen in our tests, none with a Hubbard U, it put 14 formation energies 0.1 eV per atom below their measured enthalpies, and made volumes 5% too small, on average. Its competing phases and elements may have used any of our builds. Put on one zero, their energies agreed within 0.13 meV per atom in nine of ten, but about one magnetic run in fifty ended in another state."}, "notes": ["The hull is built from a list of measured and predicted phases of these elements, in the same method. Most of those were relaxed by a learned potential and then loosely by DFT, which in a few left the potential's cell as it was.", "In our tests the cohesive energies of 22 transition metals missed by 0.4 eV per atom on average, and a compound carries its elements' errors in proportion.", "The formation energy leaves out zero-point energy, which matters with so much hydrogen.", "An organic compound can lie far above the hull and still keep, since its bonds change only over high barriers.", "The groups are judged by their atoms' distances, and leave out bonds to metals.", "A label such as H1 counts that element's sites, in the structure's order.", "The formation energy is relative to N₂ molecules, H₂ molecules, fcc Cu, graphite, O₂ molecules and solid Br₂.", "Our list of phases has no other structure of this formula, so none was compared.", "r²SCAN binds monovalent Cu in halides too weakly against divalent Cu and the metal, by 0.3 to 0.5 eV for each Cu atom in our tests against measurement. So it makes the real CuCl, CuBr and CuI unstable, and halides with less Cu too stable.", "r²SCAN+rVV10 puts Cu's and Ag's filled d levels too high, so such a compound's gap is typically 0.6 to 1.1 eV too narrow, and can close."], "caution": "Some of these results are doubtful; see the notes after them.", "values": {"formation_energy_eV_per_atom": -0.279, "energy_above_hull_meV_per_atom": 188, "cohesive_energy_eV_per_atom": 4.44, "band_gap_eV": 0.24, "gap_is_direct": false, "least_direct_gap_eV": 0.26, "density_g_per_cm3": 2.77, "volume_Å3_per_atom": 11.99, "magnetic_order": "none", "covalent_groups_of_non_metals_per_formula_unit": {"C8H10NO2": 1}, "dimensions_of_bonding": 1, "is_polar": false, "nearest_neighbours_Å": {"H–C": 1.08, "C–O": 1.21, "N–C": 1.35, "C–C": 1.37, "Cu–Br": 2.35}, "neighbours": {"N": "3 C (2 at 1.35 and 1 at 1.47 Å)", "H1, H2, H3, H4, H5, H6, H7, H8, H9 and H10": "1 C at 1.08 to 1.09 Å", "Cu1": "4 Br at 2.35 to 2.88 Å and 2 Cu at 2.49 and 2.51 Å [CuBr₄, with angles of 91 to 128°]", "Cu2": "4 Br at 2.38 to 2.62 Å and 2 Cu at 2.49 and 2.52 Å [CuBr₄ tetrahedron, uneven bonds, angles 99 to 120°]", "C1 and C3": "1 H at 1.08 Å, 1 N at 1.35 Å and 1 C at 1.37 to 1.38 Å (N–C–C 120°)", "C2 and C4": "1 H at 1.08 Å and 2 C at 1.37 to 1.39 Å (C–C–C 119°)", "C5": "3 C (2 at 1.39 and 1 at 1.49 Å)", "C6": "3 H at 1.09 Å and 1 N at 1.47 Å", "C7": "3 H at 1.09 Å and 1 O at 1.45 Å", "C8": "2 O at 1.21 and 1.33 Å (125° apart) and 1 C at 1.49 Å", "O1": "2 C at 1.33 and 1.45 Å (115° apart)", "O2": "1 C at 1.21 Å", "Br1": "2 Cu at 2.42 and 2.48 Å (61° apart)", "Br2": "3 Cu (1 at 2.35, 1 at 2.50 and 1 at 2.88 Å, the nearest two 110° apart)", "Br3": "3 Cu (1 at 2.38, 1 at 2.59 and 1 at 2.62 Å)"}, "lowest_mixture_of_other_formulas": [{"formula": "C", "share_of_atoms": 0.295}, {"formula": "(H3O)Br·2H2O", "space_group": "Cc", "share_of_atoms": 0.282, "formation_energy_eV_per_atom": -0.978, "structure_is_from": "the Materials Project"}, {"formula": "NH4Br", "space_group": "P-43m", "share_of_atoms": 0.231, "formation_energy_eV_per_atom": -0.6, "structure_is_from": "the Materials Project"}, {"formula": "Cu3Br4", "space_group": "P-43m", "share_of_atoms": 0.09, "formation_energy_eV_per_atom": -0.405, "structure_is_from": "OQMD"}, {"formula": "CH4", "space_group": "I-43m", "share_of_atoms": 0.064, "formation_energy_eV_per_atom": -0.258, "structure_is_from": "the Materials Project"}, {"formula": "Cu", "share_of_atoms": 0.038}], "energy_above_that_mixture_meV_per_atom": 188}, "structure": {"cell": {"a": 7.763, "b": 8.517, "c": 10.116, "alpha": 86.56, "beta": 71.36, "gamma": 79.53}, "sites": [["N", "2i", 0.1463, 0.0196, 0.2588], ["H", "2i", 0.0763, 0.8715, 0.1364], ["H", "2i", 0.1291, 0.7133, 0.5039], ["H", "2i", 0.2035, 0.1767, 0.3807], ["H", "2i", 0.2624, 0.0324, 0.7568], ["H", "2i", 0.2691, 0.2775, 0.6446], ["H", "2i", 0.2932, 0.427, 0.5123], ["H", "2i", 0.3398, 0.4577, 0.6714], ["H", "2i", 0.3807, 0.8521, 0.2569], ["H", "2i", 0.3646, 0.9147, 0.0903], ["H", "2i", 0.4236, 0.0468, 0.1943], ["Cu", "2i", 0.0577, 0.585, 0.068], ["Cu", "2i", 0.3642, 0.4354, 0.0674], ["C", "2i", 0.0215, 0.9608, 0.2179], ["C", "2i", 0.0907, 0.8064, 0.5814], ["C", "2i", 0.0939, 0.1349, 0.3559], ["C", "2i", 0.164, 0.9854, 0.722], ["C", "2i", 0.222, 0.8682, 0.6195], ["C", "2i", 0.3432, 0.9545, 0.1954], ["C", "2i", 0.3459, 0.3712, 0.5947], ["C", "2i", 0.4239, 0.8109, 0.5572], ["O", "2i", 0.4604, 0.6954, 0.465], ["O", "2i", 0.4605, 0.1345, 0.4118], ["Br", "2i", 0.1275, 0.5449, 0.2852], ["Br", "2i", 0.2047, 0.2624, 0.9718], ["Br", "2i", 0.3493, 0.6817, 0.9004]], "relaxed_in": "r²SCAN+rVV10", "before_relaxation": {"source": "a measured one from the Crystallography Open Database", "space_group": "P-1", "cell": {"a": 7.934, "b": 8.667, "c": 10.495, "alpha": 88.04, "beta": 72.83, "gamma": 77.8}, "sites": [["N", "2i", 0.156, 0.0242, 0.254], ["H", "2i", 0.0776, 0.8937, 0.1408], ["H", "2i", 0.1, 0.752, 0.539], ["H", "2i", 0.19, 0.169, 0.374], ["H", "2i", 0.23, 0.01, 0.748], ["H", "2i", 0.3105, 0.2755, 0.6362], ["H", "2i", 0.313, 0.4089, 0.5313], ["H", "2i", 0.3584, 0.4353, 0.6635], ["H", "2i", 0.3746, 0.8502, 0.2071], ["H", "2i", 0.3772, 0.9788, 0.0982], ["H", "2i", 0.4165, 0.0138, 0.231], ["Cu", "2i", 0.0637, 0.5696, 0.0745], ["Cu", "2i", 0.3648, 0.4504, 0.0907], ["C", "2i", 0.0366, 0.9681, 0.2108], ["C", "2i", 0.077, 0.81, 0.5895], ["C", "2i", 0.0984, 0.1345, 0.3509], ["C", "2i", 0.1457, 0.9802, 0.7307], ["C", "2i", 0.2078, 0.8695, 0.6267], ["C", "2i", 0.3473, 0.9614, 0.1923], ["C", "2i", 0.369, 0.359, 0.5959], ["C", "2i", 0.4045, 0.8153, 0.565], ["O", "2i", 0.4429, 0.7057, 0.469], ["O", "2i", 0.4835, 0.1331, 0.4041], ["Br", "2i", 0.124, 0.5555, 0.2871], ["Br", "2i", 0.1883, 0.2731, 0.9753], ["Br", "2i", 0.3506, 0.6851, 0.9105]]}}, "measured": ["The calculation began from the structure of COD 4338098 (Liu et al., Inorganic chemistry, 2014, doi:10.1021/ic5001232)."], "notes_on_the_results": {"notes": ["DFT reaches this structure both by itself and after a learned potential has taken the relaxation's first steps. No distortion of lower symmetry was looked for, except any that an order of spins or orbitals brings, so the crystal may be unstable against one.", "With a gap as narrow as this crystal's, r²SCAN+rVV10 can put the wrong valley lowest, as it does in Ge.", "Its volume ends 7% smaller than in the measured structure from which it began. The calculation leaves out thermal and zero-point expansion.", "Through its 4 Br, each Cu shares a face with 1 Cu, an edge with 1 Cu, and corners with 2 Cu (Cu–Br–Cu 110 to 116°). That count leaves out N, C and O.", "The strongest bonds, judged by their lengths, form chains and separate C₈H₁₀O₂N groups, and the shortest contact between those is H–O at 2.08 Å. That joins two of one kind of part, and not parts of different kinds. Between atoms other than H it is O–O at 2.92 Å.", "No lower state came from starting with parallel or opposed spins.", "The band gap is indirect, from the zone-boundary point k = (0, 0, 0.5) to a point near k = (−0.2, 0.39, 0.23). The least direct gap lies at the zone-boundary point k = (0, 0.5, 0.5). Here k is in the reciprocal axes of the conventional cell."]}, "run_times": {"relaxation_and_ground_state": ["The learned potential PET-MAD, first guess at the structure, which DFT may not use (52 atoms): 39 s on 4 vCPUs (Intel Xeon).", "r²SCAN+rVV10 single point, 7 runs (52 atoms): from 11 s (24 k-points, light settings) to 33 s (96 k-points) on 16 vCPUs (AMD EPYC), summing to 2.5 min.", "r²SCAN+rVV10 relaxation, 5 runs (52 atoms): from 20 s (36 k-points, 2 steps) to 98 s (36 k-points, 18 steps) on 16 vCPUs (AMD EPYC), summing to 3.6 min.", "r²SCAN+rVV10 single point with band energies, 3 runs (52 atoms, 45 k-points): from 16 s (bands at 15 k-points) to 57 s (bands at 151 k-points) on 16 vCPUs (AMD EPYC), summing to 1.7 min.", "Together these used 2.1 vCPU-hours."]}}